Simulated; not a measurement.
{"formula": "Pb2Nb2O3(SeO3)4", "space_group": "C2/c", "property": "relaxed structure and ground state", "method": {"name": "BEEF-vdW", "program": "VASP 6.6.1", "in_general": "The crystal is relaxed with density functional theory in VASP, a plane-wave PAW code, using BEEF-vdW, a nonlocal van der Waals functional that was trained on molecules, solids and surfaces, with spin. DFT starts from a learned potential's guess (PET-MAD or PET-OMat) where that lies near the starting structure, and from the starting structure too where the guess goes far. A few collinear magnetic orders are tried wherever a moment survives, and the relaxation keeps the starting symmetry unless such an order lowers it. All this is at 0 K, for perfectly ordered crystals, without zero-point energy, spin–orbit coupling or a Hubbard U. VASP gives the energies, forces and stresses, and our own optimiser moves the atoms and the cell, with the stress corrected for the finite cutoff.", "caveats": ["Spin–orbit coupling, which is left out, may narrow this gap. In our tests on 186 insulators with lead, pooled over methods from PBE and r²SCAN to hybrids and G₀W₀, it took 0.3 eV off the gap in the median, and up to 1.4."]}, "structure": {"cell": {"a": 26.987, "b": 7.242, "c": 7.934, "beta": 94.4}, "sites": [["Pb", "8f", 0.2038, 0.1085, 0.3155], ["Nb", "8f", 0.0705, 0.4918, 0.2341], ["Se", "8f", 0.079, 0.0845, 0.5146], ["Se", "8f", 0.1881, 0.3941, 0.9356], ["O", "4e", 0, 0.4971, 0.25], ["O", "8f", 0.0739, 0.2343, 0.6898], ["O", "8f", 0.0745, 0.2288, 0.338], ["O", "8f", 0.0742, 0.4249, 0.0194], ["O", "8f", 0.1399, 0.0287, 0.5318], ["O", "8f", 0.1479, 0.4941, 0.2848], ["O", "8f", 0.2173, 0.2383, 0.8152], ["O", "8f", 0.2331, 0.4346, 0.4501]], "relaxed_in": "BEEF-vdW", "starting_structure": "a measured one from the Crystallography Open Database", "before_relaxation": {"space_group": "C2/c", "cell": {"a": 26.493, "b": 7.001, "c": 7.686, "beta": 94.5}, "sites": [["Pb", "8f", 0.2024, 0.1119, 0.3125], ["Nb", "8f", 0.071, 0.4913, 0.2371], ["Se", "8f", 0.0787, 0.0733, 0.5139], ["Se", "8f", 0.1888, 0.391, 0.938], ["O", "4e", 0, 0.4969, 0.25], ["O", "8f", 0.074, 0.2281, 0.6875], ["O", "8f", 0.0751, 0.2215, 0.3364], ["O", "8f", 0.0747, 0.4265, 0.0152], ["O", "8f", 0.1396, 0.0171, 0.532], ["O", "8f", 0.1481, 0.4935, 0.2856], ["O", "8f", 0.2171, 0.2339, 0.8131], ["O", "8f", 0.2345, 0.4374, 0.4517]]}}, "values": {"volume_Å3_per_atom": 16.81, "density_g_per_cm3": 4.97, "formation_energy_eV_per_atom": -1.466, "band_gap_eV": 2.91, "least_direct_gap_eV": 2.95, "magnetic_order": "none"}, "measured": ["Measured at an unlisted temperature: a = 26.493 Å, b = 7.001 Å, c = 7.686 Å and β = 94.50° (Li et al., Inorganic Chemistry, 2010; COD 4315915). The relaxed volume is 8.8% larger. In the measured cell, the relaxed fractional coordinates put every atom within 0.09 Å of its measured place."], "notes_on_the_results": {"notes": ["Relaxed Pb₂Nb₂O₃(SeO₃)₄: space group C2/c, 46 atoms in the primitive cell, 16.81 Å³ per atom, 4.97 g/cm³", "Neighbours: Pb has 6 O at 2.44 to 2.90 Å [1 more O at 3.08 Å]. Nb has 6 O at 1.78 to 2.34 Å [NbO₆ octahedron, uneven bonds, angles 81 to 101°]. Se1 and Se2 have 3 O at 1.69 to 1.78 Å [SeO₃ trigonal pyramid]. O1 has 2 Nb at 1.92 Å (178° apart). O2, O3 and O6 have 1 Se at 1.74 to 1.78 Å and 1 Nb at 2.02 to 2.10 Å (Se–O–Nb 134 to 150°). O4 has 2 Nb at 1.78 and 2.34 Å (149° apart). O5 has 1 Se at 1.69 Å and 2 Pb at 2.59 and 2.90 Å. O7 and O8 have 1 Se at 1.71 to 1.73 Å and 2 Pb at 2.44 to 2.69 Å. The shortest Nb–Nb distance is 3.83 Å.", "Formation energy: −1.466 eV per atom, from fcc Pb (space group Fm-3m), bcc Nb (space group Im-3m), trigonal Se (space group P3_121) and O₂ molecules.", "Magnetism: no moments survive from a start with parallel spins.", "Band gap (BEEF-vdW): 2.91 eV, indirect, from a point near k = (0.62, 0.43, −0.06) to Γ. The least direct gap is 2.95 eV, at a point near k = (0.16, 0.38, −0.07). Spin–orbit coupling, which is left out, may narrow this gap. In our tests on 186 insulators with lead, pooled over methods from PBE and r²SCAN to hybrids and G₀W₀, it took 0.3 eV off the gap in the median, and up to 1.4. Here k is in the reciprocal axes of the conventional cell."]}, "run_times": {"this_calculation": ["The learned potential PET-MAD, first guess at the structure, which DFT may not use (46 atoms): 17 s on 4 vCPUs (AMD EPYC).", "VASP, BEEF-vdW single point, 2 runs (46 atoms): 4.7 min (9 k-points, spin-polarised, light settings) and 8.1 min (32 k-points) on 32 vCPUs (Intel Xeon).", "The learned potential PET-OMat, finite-difference Hessian to precondition DFT's relaxation (46 atoms): 14 s on 4 vCPUs (Intel Xeon).", "VASP, BEEF-vdW relaxation (46 atoms, 9 k-points, 4 steps): 12 min on 32 vCPUs (Intel Xeon).", "VASP, BEEF-vdW single point with band energies (46 atoms, 15 k-points, bands at 89 k-points): 30 min on 32 vCPUs (Intel Xeon).", "Together these used 29 vCPU-hours."]}}